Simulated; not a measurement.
{"formula": "NaCaBeSi2O6F", "space_group": "P2_12_12_1", "property": "band gap under pressure", "method": {"name": "r²SCAN, from cells of slightly less and more volume with the shape and atoms relaxed, at 0 K", "program": "dft", "known_error": "In our tests of r²SCAN on nine mostly stiff crystals without moments, the gap's dE/d ln V was on average 1.0 eV from the measured one and its dE/dP 7 meV per GPa, though a soft crystal's error per GPa can be many times that."}, "notes": ["The remaining notes are on the crystal's structure and ground state.", "The gap in r²SCAN is typically 20 to 30% too narrow, by our tests."], "structure": {"cell": {"a": 7.38, "b": 7.401, "c": 9.941}, "sites": [["Na", "4a", 0.1054, 0.183, 0.2454], ["Ca", "4a", 0.0781, 0.1452, 0.7609], ["Be", "4a", 0.1206, 0.8589, 0.5332], ["Si", "4a", 0.0984, 0.8579, 0.0242], ["Si", "4a", 0.2349, 0.4907, 0.9998], ["O", "4a", 0.0784, 0.4119, 0.903], ["O", "4a", 0.0906, 0.8546, 0.8643], ["O", "4a", 0.1011, 0.4141, 0.4107], ["O", "4a", 0.1458, 0.657, 0.0904], ["O", "4a", 0.1779, 0.6622, 0.5949], ["O", "4a", 0.244, 0.992, 0.0901], ["F", "4a", 0.1232, 0.8519, 0.3738]], "relaxed_in": "r²SCAN", "starting_structure": "a measured one from the Crystallography Open Database"}, "values": {"gap_slope_with_pressure_meV_per_GPa": 54.0, "gap_slope_with_log_volume_eV": -5.26, "least_direct_gap_slope_with_log_volume_eV": -5.0, "hydrostatic_bulk_modulus_GPa": 97.4}, "ground_state": {"method": "r²SCAN", "program": "dft", "energy_above_hull_meV_per_atom": 0, "band_gap_eV": 6.19, "magnetic_order": "none"}, "notes_on_the_results": {"notes": ["With 2% less and more volume (steps of 0.02 in ln V), and the shape and atoms relaxed, the pressure changes by +2.02 and −1.87 GPa, which is a bulk modulus of 97.4 GPa. Each 1% of volume changes a by 0.22%, b by 0.23% and c by 0.55%.", "The r²SCAN gap changes by +103 meV when squeezed and by −107 meV when stretched, so dE/d ln V is −5.26 eV and dE/dP is 54.0 meV per GPa.", "The least direct gap changes by +99 meV when squeezed and by −101 meV when stretched, so its dE/d ln V is −5.00 eV and its dE/dP is 51.3 meV per GPa."]}, "run_times": {"this_property": ["r²SCAN relaxation in a fixed cell, 6 runs (48 atoms, 72 k-points): from 33 s (2 steps) to 69 s (5 steps) on 16 vCPUs (AMD EPYC), summing to 5.2 min.", "r²SCAN single point with band energies, 3 runs (48 atoms, 3×3×3 k-mesh, bands at 35 k-points): 26 to 29 s each on 16 vCPUs (AMD EPYC), summing to 83 s.", "Together these used 1.8 vCPU-hours."]}}